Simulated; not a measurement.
{"formula": "Ca6BiSb3", "space_group": "Cmc2_1", "property": "relaxed structure and formation energy", "method": {"name": "r²SCAN+rVV10", "program": "dft"}, "notes": ["A learned potential took the relaxation's first steps, and DFT finished it. No distortion of lower symmetry was looked for, except any that an order of spins or orbitals brings, so the crystal may be unstable against one.", "The values with spin–orbit coupling rest on a further run, with no atom moved. All the others leave it out.", "The hull is built from a list of measured and predicted phases of these elements, in the same method. Most of those were relaxed by a learned potential and then loosely by DFT, which in a few left the potential's cell as it was.", "Without spin–orbit coupling, which lowers free atoms of Tl, Pb, Bi and Po, the cohesive energy is too high.", "A label such as Ca1 counts that element's sites, in the structure's order.", "The formation energy is relative to fcc Ca, rhombohedral Bi and rhombohedral Sb.", "Our list of phases has no other structure of this formula, so none was compared.", "Without spin–orbit coupling, the gap in r²SCAN+rVV10 of a compound of Pb, Bi or Po can be far wider than the real one, as it is in PbTe and Bi₂Te₃.", "With spin–orbit coupling a gap in r²SCAN+rVV10 is usually too narrow, so it needn't be nearer the real one than the gap without."], "values": {"formation_energy_eV_per_atom": -1.084, "energy_above_hull_meV_per_atom": 94, "cohesive_energy_eV_per_atom": 3.51, "band_gap_eV": 1.04, "gap_is_direct": false, "least_direct_gap_eV": 1.13, "density_g_per_cm3": 3.78, "volume_Å3_per_atom": 35.76, "magnetic_order": "none", "formation_energy_with_spin_orbit_eV_per_atom": -1.08, "band_gap_with_spin_orbit_eV": 0.84, "least_direct_gap_with_spin_orbit_eV": 0.89, "dimensions_of_bonding": 3, "is_polar": true, "nearest_neighbours_Å": {"Ca–Bi": 3.02, "Ca–Sb": 3.09}, "neighbours": {"Ca1": "2 Bi at 3.18 and 3.23 Å, 4 Sb (2 at 3.26 and 2 at 3.67 Å) and 5 Ca (1 at 3.73, 2 at 3.96 and 2 at 4.00 Å)", "Ca2": "1 Bi at 3.02 Å, 3 Sb (2 at 3.09 and 1 at 3.15 Å) and 5 Ca (1 at 3.73, 2 at 3.81 and 2 at 4.01 Å)", "Ca3": "4 Sb at 3.09 to 3.24 Å and 5 Ca (1 at 3.91, 1 at 3.94 and 3 at 4.00 Å)", "Ca4": "1 Bi at 3.12 Å, 3 Sb (1 at 3.13, 1 at 3.19 and 1 at 3.25 Å) and 4 Ca at 3.81 to 4.01 Å", "Bi": "5 Ca at 3.02 to 3.23 Å", "Sb1": "7 Ca at 3.15 to 3.25 Å", "Sb2": "7 Ca (6 at 3.09 to 3.26 and 1 at 3.67 Å)"}, "lowest_mixture_of_other_formulas": [{"formula": "Ca16Sb11", "space_group": "P-42_1m", "share_of_atoms": 0.736, "formation_energy_eV_per_atom": -1.224, "structure_is_from": "Alexandria"}, {"formula": "Ca5Bi3", "space_group": "Pnma", "share_of_atoms": 0.218, "formation_energy_eV_per_atom": -1.048, "structure_is_from": "the Materials Project"}, {"formula": "Ca3Bi2", "space_group": "Pnma", "share_of_atoms": 0.045, "formation_energy_eV_per_atom": -1.056, "structure_is_from": "our own calculations"}], "energy_above_that_mixture_meV_per_atom": 94}, "structure": {"cell": {"a": 11.861, "b": 15.3, "c": 7.883}, "sites": [["Ca", "4a", 0, 0.0109, 0], ["Ca", "4a", 0, 0.2221, 0.3629], ["Ca", "8b", 0.166, 0.4782, 0.4349], ["Ca", "8b", 0.1682, 0.2664, 0.9598], ["Bi", "4a", 0, 0.1644, 0.7288], ["Sb", "4a", 0, 0.399, 0.1588], ["Sb", "8b", 0.1945, 0.1091, 0.2223]], "relaxed_in": "r²SCAN+rVV10", "before_relaxation": {"source": "a calculated one from the Alexandria database", "space_group": "Cmc2_1", "cell": {"a": 11.96, "b": 15.412, "c": 7.942}, "sites": [["Ca", "4a", 0, 0.011, 0], ["Ca", "4a", 0, 0.2223, 0.361], ["Ca", "8b", 0.1663, 0.4777, 0.4342], ["Ca", "8b", 0.1689, 0.2668, 0.9613], ["Bi", "4a", 0, 0.1649, 0.7285], ["Sb", "4a", 0, 0.3996, 0.1576], ["Sb", "8b", 0.1944, 0.1089, 0.2228]]}}, "notes_on_the_results": {"notes": ["No moments survive from a start with parallel spins.", "The band gap is indirect, from a point near k = (0, 0, 0.4) to Γ. The least direct gap lies at Γ. Here k is in the reciprocal axes of the conventional cell."], "on_the_method": {"known_error": "On compounds with a large volume per atom in our tests, it missed measured formation enthalpies by 0.06 eV per atom and volumes by 1.7% on average. Its competing phases and elements may have used any of our builds. Put on one zero, their energies agreed within 0.13 meV per atom in nine of ten, but about one magnetic run in fifty ended in another state."}}, "run_times": {"relaxation_and_ground_state": ["The learned potential PET-MAD, first guess at the structure, which DFT may not use (20 atoms): 14 s on 4 vCPUs (AMD EPYC).", "r²SCAN+rVV10 single point, 2 runs (20 atoms): 48 s (8 k-points) and 80 s (16 k-points, spin-polarised) on 4 vCPUs (Intel Xeon).", "r²SCAN+rVV10 relaxation, 2 runs (20 atoms): 22 s (16 k-points, 6 steps) and 43 s (75 k-points, 2 steps) on 16 vCPUs (Intel Xeon).", "r²SCAN+rVV10 single point with band energies, 3 runs (20 atoms, 3×3×3 k-mesh): from 18 s (bands at 7 k-points) to 41 s (bands at 47 k-points) on 16 vCPUs (Intel Xeon), summing to 80 s.", "r²SCAN+rVV10+SOC single point with band energies, 2 runs (20 atoms, 8 k-points): 48 s (bands at 12 k-points) and 75 s (with a search for the band edges over many further k-points) on 16 vCPUs (Intel Xeon).", "Together these used 81 vCPU-minutes."]}}